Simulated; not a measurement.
{"formula": "Cs4Tc6Se13", "space_group": "C2/c", "property": "orbital make-up of the electronic states", "method": {"name": "r²SCAN+rVV10, with Löwdin's projections of the states", "program": "our DFT code", "known_error": "In our tests on 61 crystals, our DFT code and VASP agreed within 0.05 eV on a centre and 1 point on a share nine times in ten, but another choice of orbitals often changes a share by 10 to 60% of itself, and typically moves a centre by 0.1 eV, or by 0.3 for an early metal's d and 0.7 for a metal's p."}, "notes": ["Our DFT code projects the states on free atoms' orbitals, made orthogonal by Löwdin's method, and our own script averages over energy, so counts and shares are approximate.", "A shell's centre is the mean energy of the middle 80% of its filled states, over all its element's atoms, and its marks are the means around their 10% and 90% points. Its count includes its share of the bonds, so a formally empty shell has one too.", "Energies are from the valence-band top, and states are counted down to −12 eV, or −17 for Cs 5p and Se 4p. A shell may have gaps between its marks, so its centre is a mean and needn't be a level. Weight in a distant band can pull a mark far out, and the centre too.", "The shares of the highest filled and the lowest empty state are means over any states that are degenerate with them. Those within 0.3 eV can differ, since a flatter band nearby can outweigh that state.", "The rest of the states lies in shells that aren't named, such as most elements' outer s, or in no orbital, as between the atoms. Most metals' empty p shells aren't projected on, so their neighbours' counts and shares take in part of that weight.", "The empty d shell of Cs isn't projected on, so the other atoms' shares take in part of that weight.", "These states are calculated without spin–orbit coupling, which would split Cs 5p and Se 4p."], "caution": "The crystal's structure or ground state is in some doubt; see the notes after the results.", "structure": {"cell": {"a": 10.307, "b": 17.821, "c": 14.144, "beta": 101}, "sites": [["Cs", "8f", 0.1998, 0.019, 0.2709], ["Cs", "8f", 0.2186, 0.3808, 0.4209], ["Tc", "8f", 0.135, 0.2166, 0.0749], ["Tc", "8f", 0.1458, 0.2058, 0.8931], ["Tc", "8f", 0.1534, 0.3385, 0.9767], ["Se", "4e", 0, 0.8623, 0.25], ["Se", "8f", 0.0064, 0.4609, 0.9307], ["Se", "8f", 0.0484, 0.1812, 0.3338], ["Se", "8f", 0.0515, 0.2608, 0.5549], ["Se", "8f", 0.1316, 0.0895, 0.9938], ["Se", "8f", 0.1448, 0.3433, 0.1526], ["Se", "8f", 0.1666, 0.3225, 0.8023]], "relaxed_in": "r²SCAN+rVV10", "starting_structure": "a calculated one from the Open Quantum Materials Database"}, "values": {"filled_shells": {"Cs 5p": {"electrons_per_atom": 6.0, "centre_eV": -8.82, "lower_mark_eV": -9.2, "upper_mark_eV": -8.4}, "Tc 4d": {"electrons_per_atom": 5.8, "centre_eV": -3.23, "lower_mark_eV": -5.4, "upper_mark_eV": -1.2}, "Se 4p": {"electrons_per_atom": 4.5, "centre_eV": -2.97, "lower_mark_eV": -5.4, "upper_mark_eV": -0.7}}, "shares_within_0.3_eV_of_the_valence_band_top_percent": {"Se 4p": 87, "Tc 4d": 9, "the rest": 4}, "shares_within_0.3_eV_of_the_conduction_band_bottom_percent": {"Tc 4d": 72, "Se 4p": 22, "the rest": 6}, "shares_of_the_highest_filled_state_percent": {"Se 4p": 83, "Tc 4d": 12, "the rest": 5}, "shares_of_the_lowest_empty_state_percent": {"Tc 4d": 72, "Se 4p": 20, "the rest": 8}}, "ground_state": {"method": "r²SCAN+rVV10", "program": "our DFT code", "energy_above_hull_meV_per_atom": 0, "magnetic_order": "none"}, "notes_on_the_results": {"notes": ["The highest energy at which Cs 5p holds most of the states is −8.48 eV, and the next band begins 2.65 eV above that.", "The remaining notes are on the crystal's structure and ground state.", "At its size, the gap in r²SCAN+rVV10 is typically 20 to 40% too narrow, by our tests, and can be under half the real one."]}, "run_times": {"this_property": ["Our DFT code, r²SCAN+rVV10 single point with density of states (46 atoms, 3×3×3 k-mesh, 196-point k-mesh for the density of states): 9.7 min on 16 vCPUs (AMD EPYC)."]}}